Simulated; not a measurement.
{"step": "CCHCHCC* → CHCHC* + C2*", "face": "Ti₅Si₃(0001)", "about": "Part of a network of reactions for the thermal atomic layer deposition of Ti5Si3 on itself. The slab was cut from the crystal at rev-vdW-DF2's lattice (a = 7.444, c = 5.105 Å), and is 7.7 Å thick, with its lowest 53% of atoms held and Si and Ti outermost. In rev-vdW-DF2 it had the lowest surface energy of 13 endings of 3 low-index faces that aren't polar, each in its smallest cell, at chemical potentials midway between those of the film's equilibria with its two neighbouring solids. It's a magnet in rev-vdW-DF2, with up to 0.3 μB on an atom, and the learned potentials that proposed its structures take no spin. In rev-vdW-DF2's tests of this slab with Cl, CO and an adatom, a finer k-mesh than the energies' moved an energy of adsorption by up to 0.005 eV (0.2%), and more held layers by 0.08 eV (3.8%), where the percentages are of those energies' mean size. The moments lie in the slab's held underside, and the calculated crystal has none. They vary by a few μB a cell with the method and the k-mesh, at little cost in energy. r²SCAN+rVV10 would make the clean slab a stronger magnet, and 10 meV an atom lower than without spin, but that state isn't used.", "method": "Plane-wave PAW DFT in our DFT code. rev-vdW-DF2 made the structures and vibrations, from starts that learned potentials proposed, and r²SCAN+rVV10, optB88-vdW and RPBE are single points on those structures. optB88-vdW is close kin to rev-vdW-DF2, so their agreement shows little, and RPBE has no dispersion, so it binds large fragments too weakly. A star marks what is adsorbed. Each fragment is alone in its cell on a clean face, where a film that grows is crowded and rough. Energies are electronic, with no zero-point energy unless they say so. The slab is Ti54Si36, with its lowest 48 atoms held, in a cell of 1.44 nm² by 25 Å, with a dipole correction. Its k-mesh is 2×2 shifted for structures and 3×3 shifted for energies, which are extrapolated from a Gaussian smearing of 0.2 eV. Each energy had a search for lower electronic states. rev-vdW-DF2's also tested for a magnet, and the other methods have spin only where it found one. Wavenumbers are with the slab held still, so by the reduced mass the stretch of a bond to one of its atoms is too low, by up to about half where that atom is much the lighter. Reactants and products are each at their lowest found, and apart, from runs that aren't among those timed here. Atoms count as bonded within 1.22 times the sum of their covalent radii plus 0.1 Å, and hollows of different stacking aren't told apart.", "search": "The learned potential PET-MAD began 18 scans and 40 guesses with the bonds half made, and refined the lowest, which it also tried at 24 other places. Another learned potential climbed from 32 copies of the lowest tops. DFT tried 2 of the lowest paths, and a lower one may exist. Moves between sites and conformers are taken to be faster than the step. One calculator jumped between all these structures, which is the likely cause of any warning on its trajectory's energy.", "known_errors": ["Against 15 barriers of small molecules on Ru, Rh, Ir and NiAl, derived from measurements (three are those of functionals that match molecular beams, one of them RPBE), the mean absolute error was 0.41 eV (46% of the mean size) in rev-vdW-DF2, 0.50 (55%) in r²SCAN+rVV10, 0.35 (39%) in optB88-vdW and 0.16 (18%) in RPBE. On average rev-vdW-DF2 put the 7 from the gas 0.56 eV (77%) too low, the 5 splittings on the surface 0.29 eV (31%) too low and the 3 recombinations 0.28 eV (22%) too high. In rev-vdW-DF2, 29 differences between them of over 0.2 eV (0.87 on average) were 58% off, and 86% had the right sign. So rev-vdW-DF2 missed our pass mark (0.2 eV and 25%, with differences under 50% off and 85% right in sign). RPBE met it. Trends between faces are barely tested. No measured case had a halogen, a precursor or a large ligand, or was on Mo or a silicide.", "A random 162 steps were searched again on PET-MAD alone, about three times as hard and from another seed. In rev-vdW-DF2 its top was over 0.1 eV lower (about 14% of a typical barrier) in 24, and that much higher in 11. Only 10 of the lower ones were converged saddles that lead to the products, and those were at most 0.5 eV lower.", "As a test of the program alone, VASP made r²SCAN+rVV10 single points on the same structures for 1099 steps of smaller fragments without spin. Its barriers differed from our DFT code's by a mean 0.004 eV (0.6% of their mean size), and by at most 0.03."], "outcome": "The top is a saddle that was converged on DFT's forces, with a negative curvature along its mode. DFT relaxations from its two sides gave the structures before and after it. Those could stop at 0.05 eV/Å, so either may be a shelf and no true minimum.", "top_above_the_reactants_eV": {"rev-vdW-DF2": 1.01, "r²SCAN+rVV10": 1.08, "optB88-vdW": 1.05, "RPBE": 1.03, "range": "0.07 eV, 7% of their mean size (0.07 eV without RPBE)"}, "reaction_energy_eV": {"rev-vdW-DF2": -2.31, "r²SCAN+rVV10": -2.46, "optB88-vdW": -2.28, "RPBE": -1.91, "range": "0.55 eV, 25% of their mean size (0.18 eV without RPBE)", "signs": "agree"}, "rates": {"about": "By transition-state theory, at kT/h over the highest in free energy of the top and the two sides, with no tunnelling, diffusion or count of equivalent paths. Where two fragments meet, a constant is per site, and is to be multiplied by both coverages. The adsorbate's atoms vibrate harmonically on a rigid slab, with imaginary modes and those under 50 cm⁻¹ raised to that, which understates the entropy of what is loosely bound.", "°C": [200, 300, 400], "forward": {"rev-vdW-DF2_zero_point_change_to_the_top_eV": -0.08, "rev-vdW-DF2_prefactor_over_the_top_at_300_°C_per_s": "5.1e+12", "log10_rate_constant_per_s": {"rev-vdW-DF2": [2.7, 4.5, 5.8], "r²SCAN+rVV10": [2.0, 3.9, 5.3], "optB88-vdW": [2.3, 4.2, 5.5], "RPBE": [2.6, 4.4, 5.7], "range": [0.7, 0.6, 0.5], "range_without_RPBE": [0.7, 0.6, 0.5]}}, "backward": {"rev-vdW-DF2_zero_point_change_to_the_top_eV": -0.02, "rev-vdW-DF2_prefactor_over_the_top_at_300_°C_per_s": "6.5e+12", "log10_rate_constant_per_s": {"rev-vdW-DF2": [-22.4, -16.2, -11.9], "r²SCAN+rVV10": [-24.7, -18.1, -13.5], "optB88-vdW": [-22.4, -16.2, -11.9], "RPBE": [-18.3, -12.8, -9.0], "range": [6.4, 5.3, 4.5], "range_without_RPBE": [2.3, 1.9, 1.6]}}}, "in_rev-vdW-DF2": {"apart": {"CCHCHCC*": "C to 3 Ti; C to 1 Si and 2 Ti; C to 1 Ti; C to 2 Si and 2 Ti", "CHCHC*": "C to 3 Ti; C to 2 Ti; C to 1 Si and 2 Ti", "C2*": "C to 1 Si and 3 Ti; C to 6 Ti"}, "along_the_path": {"before": {"eV_against_the_top_on_the_structures_mesh": -0.03, "parting_C2–C3_Å": 1.6, "bonded": "C to 2 Si and 2 Ti; C to 1 Si and 2 Ti; C to 1 Si and 1 Ti; C to 1 Ti; C to 3 Ti"}, "top": {"eV_against_the_top_on_the_structures_mesh": 0.0, "parting_C2–C3_Å": 1.8, "bonded": "C to 2 Si and 2 Ti; C to 1 Si and 2 Ti; C to 1 Si and 1 Ti; C to 1 Ti; C to 3 Ti"}, "after": {"eV_against_the_top_on_the_structures_mesh": -0.57, "parting_C2–C3_Å": 2.79, "bonded": "C to 2 Si and 2 Ti; C to 1 Si and 2 Ti (×2); C to 2 Ti; C to 3 Ti"}}, "at_the_top": {"bonds_to_the_slab_Å": {"C1–Si(s)": [2.04, 2.18], "C1–Ti(s)": [2.1, 2.18], "C2–Si(s)": [1.97], "C2–Ti(s)": [2.04, 2.23], "C3–Si(s)": [1.94], "C3–Ti(s)": [2.25], "C5–Ti(s)": [2.3], "C7–Ti(s)": [2.0, 2.14, 2.15]}, "own_bonds_Å": {"C1–C2": 1.4, "C2–C3": 1.8, "C3–H4": 1.1, "C3–C5": 1.49, "C5–H6": 1.1, "C5–C7": 1.41}, "bader_charge_e": "not given, as its basins were doubtful", "work_function_eV": {"clean": 4.54, "with_it": 4.4}, "d_band_centre_of_the_bonded_atoms_when_clean_eV": 1.0, "moment_of_the_cell_μB": {"clean": 2.07, "with_it": 2.57}, "largest_move_of_a_slab_atom_Å": 0.31, "wavenumbers_cm-1": "171i 216 279 362 370 392 424 453 468 485 558 663 821 898 981 1073 1191 1203 1305 2951 3028", "structure_Å": "C1 0.00 0.00 0.76; C2 0.71 -1.21 0.76; C3 2.33 -1.60 1.46; H4 2.29 -0.90 2.30; C5 2.66 -2.99 1.86; H6 2.53 -3.22 2.93; C7 2.93 -4.03 0.95; Ti(s) 0.82 -0.25 -1.25; Ti(s) -1.79 0.64 -0.14; Si(s) -1.06 -1.79 0.12; Si(s) 0.54 1.90 0.24; Ti(s) 1.35 -2.97 -0.04; Si(s) 3.09 -0.90 -0.19; Ti(s) 3.04 -5.70 -0.13; Ti(s) 4.53 -3.15 -0.15"}}, "doubts": ["Some of these results are doubtful; see the notes after them."], "notes_on_the_results": {"doubts": ["CCHCHCC* has no spin in r²SCAN+rVV10, which would make the slab a stronger magnet. Its energy includes rev-vdW-DF2's change with spin less the clean slab's, of -0.01 eV.", "CHCHC* has no spin in r²SCAN+rVV10, which would make the slab a stronger magnet. Its energy includes rev-vdW-DF2's change with spin less the clean slab's, of -0.02 eV.", "CHCHC* had the program's warning on its electronic state: unconfirmed state.", "C2* has no spin in r²SCAN+rVV10, which would make the slab a stronger magnet. Its energy includes rev-vdW-DF2's change with spin less the clean slab's, of -0.02 eV.", "C2* had the program's warning on its electronic state: unconfirmed state.", "C2* has an atom of C sunk below the slab's outer ones, and lies 0.93 eV in rev-vdW-DF2 under its lowest pose without that. Sites under a face weren't sought, so another face's or fragment's may have been missed.", "The top has no spin in r²SCAN+rVV10, which would make the slab a stronger magnet. Its energy includes rev-vdW-DF2's change with spin less the clean slab's, of -0.03 eV.", "The top had the program's warning on its electronic state: unconfirmed state."]}, "run_times": ["a search for a fragment's poses with the learned potential PET-MAD (97 atoms): 986 s on 16 vCPUs (AMD EPYC).", "a search for a step's saddles with the learned potential PET-MAD (97 atoms): 539 s on 16 vCPUs (Intel Xeon).", "rev-vdW-DF2 search for a saddle and its ends in our DFT code, with the learned potential PET-MAD choosing the steps (97 atoms): 11,838 s on 16 vCPUs (Intel Xeon).", "rev-vdW-DF2 relaxation of a slab in our DFT code (90 atoms): 360 s on 16 vCPUs (AMD EPYC).", "rev-vdW-DF2 single point on a slab in our DFT code, with a search for lower electronic states, 5 runs (90 to 97 atoms): 38 to 9,352 s each on 16 vCPUs (AMD EPYC, Intel Xeon).", "r²SCAN+rVV10 single point on a slab in our DFT code, with a search for lower electronic states, 2 runs (90 to 97 atoms): 209 to 334 s each on 16 vCPUs (AMD EPYC, Intel Xeon).", "optB88-vdW single point on a slab in our DFT code, with a search for lower electronic states, 2 runs (90 to 97 atoms): 889 to 3,415 s each on 16 vCPUs (AMD EPYC, Intel Xeon).", "RPBE single point on a slab in our DFT code, with a search for lower electronic states, 2 runs (90 to 97 atoms): 1,175 to 1,398 s each on 16 vCPUs (AMD EPYC, Intel Xeon).", "searches for saddles and their ends with a learned potential, and not DFT (97 atoms): 29 s on one shared H100.", "rev-vdW-DF2 force constants of an adsorbate by finite differences in our DFT code, 2 runs (97 atoms): 961 to 1,162 s each on 16 vCPUs (AMD EPYC)."]}